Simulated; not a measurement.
{"formula": "NdScO3", "space_group": "Pnma", "property": "the electronic and static permittivities, Born charges and optical vibrations at Γ", "method": {"name": "the dielectric response, starting from the crystal as relaxed in revPBE+D3", "program": "our DFT code", "run_in": "revPBE+D3", "as_run": ["Our DFT code calculated the response to a field and the vibrations at Γ by perturbation theory in revPBE+D3, for the relaxed crystal."], "by_quantity": ["birefringence: revPBE+D3, of the electrons alone, at long wavelengths; in size", "refractive index: revPBE+D3, of the electrons alone, at long wavelengths"], "in_general": "Perturbation theory gives the electronic permittivity and, except in most magnets, the Born charges. Where it can't take the ground state's functional, another stands in. Harmonic vibrations give the ions' part. Against measurements, r²SCAN's electronic permittivity was typically 5% off (HSE06's 2%), at worst 31% high or 66% low, and the top frequency 3%. Across 120 crystals, r²SCAN's static permittivity was typically 4% off below 20, and 21% above. Our DFT code gives the electrons' response and force constants. A repeat uses VASP. Our own scripts take slopes where runs give only forces or Berry phases, impose symmetry and sum rules, find the modes, and apply Gonze and Lee's formulas.", "caveats": ["Our PAW files hold the 4f electrons of Nd in the core, as those of a trivalent ion, so its 4f moments and levels are left out unless a method treats that shell by name."]}, "notes": ["Our DFT code calculated the response to a field and the vibrations at Γ by perturbation theory in revPBE+D3, for the relaxed crystal."], "structure": {"cell": {"a": 5.799, "b": 8.018, "c": 5.573}, "sites": [["Nd", "4c", 0.0565, 0.25, 0.4845], ["Sc", "4a", 0, 0, 0], ["O", "4c", 0.46, 0.25, 0.6094], ["O", "8d", 0.1994, 0.5575, 0.6979]], "relaxed_in": "revPBE+D3", "starting_structure": "a measured one from the Crystallography Open Database"}, "values": {"electronic_permittivity": 4.88, "static_permittivity": 25.5, "refractive_index": 2.208, "birefringence": 0.061, "lowest_optical_vibration_at_Γ_in_cm⁻¹": 90, "highest_vibration_at_Γ_without_the_longitudinal_shift_in_cm⁻¹": 659, "highest_vibration_at_Γ_with_the_longitudinal_shift_in_cm⁻¹": 659}, "notes_on_the_results": {"notes": ["Electronic permittivity ε∞, with the ions held: 4.92 along a, 4.72 along b and 4.99 along c, with a mean of 4.88. Well below the gap and above the vibrations, the mean gives a refractive index of 2.208, and the birefringence is 0.061.", "Born charges in e, as means over directions: Nd +4.00 (principal values +3.67, +3.95 and +4.37), Sc +4.06, O1 −2.70 (principal values −3.18, −2.93 and −2.00), O2 −2.68 (principal values −3.35, −2.50 and −2.18).", "Static permittivity, with the ions free and the cell held: 23.6 along a, 25.6 along b and 27.3 along c, with a mean of 25.5. Of the 20.6 that the ions add to the mean, 3.69 comes from the vibration at 168 cm⁻¹ (kinetic energy 55% O, 30% Nd and 15% Sc), 3.63 from that at 146 cm⁻¹ (65% O, 21% Nd and 13% Sc) and 1.98 from that at 193 cm⁻¹ (39% O, 35% Nd and 26% Sc). The lowest vibration that adds 0.1 or more is at 101 cm⁻¹ (81% Nd and 14% Sc), and adds 0.21. The polar vibrations' mean frequency, weighted by what each adds and taken over inverse squares, is 203 cm⁻¹.", "Optical vibrations at Γ, without the longitudinal shift, run from 90 to 659 cm⁻¹, and number 57. The lowest one's kinetic energy is 81% Nd and 14% O, and the highest one's 100% O. With the field that a long polar wave brings, the polar vibrations reach 650 cm⁻¹ at most, so the highest frequency is still the 659 of one that isn't polar."]}, "run_times": {"this_calculation": ["Our DFT code, revPBE+D3 DFPT Γ-point phonons, permittivity and Born charges with their ground state (20 atoms, 36 k-points, 144-point k-mesh for the field's response in a reduced basis): 2.0 min on 16 vCPUs (AMD EPYC)."]}}